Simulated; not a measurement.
{"formula": "CsPO2F2", "space_group": "Pnma", "property": "spin–orbit splittings at the band edges", "method": {"name": "r²SCAN with spin–orbit coupling", "program": "dft", "known_error": "In our tests on 11 semiconductors with no atom heavier than tellurium, r²SCAN's split-off energies were typically 5% under the measured ones (in Carrier and Wei, arXiv:cond-mat/0403409), while its gaps are usually too narrow, and its spin splittings have had only one test against measurement (Sakano et al., arXiv:1205.3005)."}, "notes": ["The bands, and so the gap, were made self-consistent with spin–orbit coupling, with no atom moved.", "The crystal has an inversion, which with time reversal keeps every level twofold, so no band's spins are split.", "Coordinates of k are in the reciprocal axes of the conventional cell.", "The remaining notes are on the crystal's structure and ground state.", "The gap in r²SCAN is typically 20 to 30% too narrow, by our tests."], "values": {"r²SCAN_gap_without_the_coupling_eV": 6.16, "r²SCAN_gap_with_the_coupling_eV": 6.16, "valence_top_at": "zone-boundary point k = (0.5, 0, 0.5)", "conduction_bottom_at": "Γ", "valence_spin_splitting_meV": 0, "valence_spin_splitting_coefficient_α_eV_Å": 0, "conduction_spin_splitting_meV": 0, "conduction_spin_splitting_coefficient_α_eV_Å": 0}, "structure": {"cell": {"a": 8.315, "b": 6.882, "c": 8.019}, "sites": [["Cs", "4c", 0.1328, 0.25, 0.1432], ["P", "4c", 0.1197, 0.25, 0.6814], ["O", "8d", 0.1188, 0.0619, 0.7699], ["F", "4c", 0.2643, 0.25, 0.5535], ["F", "4c", 0.4811, 0.25, 0.9528]], "relaxed_in": "r²SCAN", "starting_structure": "a measured one from the Crystallography Open Database"}, "ground_state": {"method": "r²SCAN", "program": "dft", "energy_above_hull_meV_per_atom": 0, "magnetic_order": "none"}, "notes_on_the_results": {"notes": ["Without the coupling, neither edge is a threefold level that lies clear of the other bands, so no split-off energy is given."]}, "run_times": {"this_property": ["r²SCAN+SOC single point with band energies (24 atoms, 24 k-points, with a search for the band edges over many further k-points): 24 s on 16 vCPUs (AMD EPYC)."]}}